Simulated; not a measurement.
{"formula": "NaAgFeCl4", "space_group": "I2_12_12_1", "property": "magnetic ground state among collinear orders", "method": {"name": "r²SCAN+U (U = 2.5 eV on Fe)", "program": "dft", "known_error": "On oxides and halides with a U in our tests, it told rightly whether a magnet has a net moment or is an antiferromagnet in 158 of 184, missed measured ordered moments by 0.3 μB on average, and gave an order to 10 of 11 that really have none. Its competing phases and elements may have used any of our builds. Put on one zero, their energies agreed within 0.13 meV per atom in nine of ten, but about one magnetic run in fifty ended in another state."}, "notes": ["The moments are spins alone, and a site's is that within a sphere whose radius is about 0.4 of its atom's shortest bond.", "A label such as Cl1 counts that element's sites, in the structure's order.", "In our tests on five chlorides and bromides, the gap in r²SCAN with a U was up to 1.5 eV too narrow.", "With a U, an order of the d orbitals can distort a crystal far more than it really does."], "caution": "Some of these results are doubtful; see the notes after them.", "values": {"magnetic_order": "antiferromagnetic", "kind_of_order_is_decided_in_this_method": true, "net_moment_μB_per_formula_unit": 0.0, "site_moments_μB": {"Fe": [3.53, -3.53], "Cl1": [0.03, -0.03], "Cl2": [0.03, -0.03]}, "list_of_orders": [{"order": "the ground state's order (spins opposed in half of the Fe–Fe pairs at 4.76 Å)", "energy_meV_per_magnetic_atom": -1.4}, {"order": "spins opposed in 3/4 of the Fe–Fe pairs at 4.76 Å", "energy_meV_per_magnetic_atom": -1.3}, {"order": "spins opposed in 1/4 of the Fe–Fe pairs at 4.76 Å", "energy_meV_per_magnetic_atom": -0.9}, {"order": "spins opposed in all of the Fe–Fe pairs at 4.76 Å", "energy_meV_per_magnetic_atom": -0.6}, {"order": "parallel spins", "energy_meV_per_magnetic_atom": 0}]}, "structure": {"cell": {"a": 7.797, "b": 7.882, "c": 10.774}, "sites": [["Na", "4a", 0.0016, 0, 0.25], ["Ag", "4b", 0.25, 0.2481, 0], ["Fe", "4c", 0, 0.25, 0.6266], ["Cl", "8d", 0.0013, 0.4987, 0.5079], ["Cl", "8d", 0.2497, 0.2518, 0.2529]], "relaxed_in": "r²SCAN+U (U = 2.5 eV on Fe)", "starting_structure": "a calculated one from the Alexandria database"}, "ground_state": {"method": "r²SCAN+U", "program": "dft", "energy_above_hull_meV_per_atom": 34}, "notes_on_the_results": {"notes": ["By their coarse meshes of k-points, the list's energies can be several meV off.", "The crystal's structure is within 0.1 Å of space group Imma.", "The crystal's relaxation began in space group Imma with 14 atoms in the primitive cell, and didn't keep that symmetry.", "Spins are opposed in half of the Fe–Fe pairs at 4.76 Å. The spins form alternating (100) layers, 3.9 Å apart.", "This is the lowest state found from ten collinear starts. The list's distances and energies, per Fe, are from rougher runs with fewer k-points, on the structure relaxed from parallel spins. With the full k-points, and relaxed only where that promised a gain, this state lies 1.3 meV per Fe below parallel spins. Relaxing this order promised next to no gain, so its structure is the one to which the parallel start relaxed. The list leaves out the state without moments, which lies at +3367.", "The electrons with a U may settle in several states, and this is the lowest that a search found in this cell. The orbitals with a U have less symmetry than the starting structure, and the atoms were free to follow. A run that starts from free atoms' orbitals, with high parallel spins, ends instead in another insulating state. That lies 3 meV per atom above the lowest state that a search of the orbitals finds, with both on a starting guess that a learned potential had relaxed and DFT hadn't."]}}